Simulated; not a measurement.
{"formula": "Hf6CoZn5", "space_group": "Immm", "property": "altermagnetism and spin splitting", "method": {"name": "r²SCAN", "program": "dft", "known_error": "Its classing of a given order agreed with a second analysis for all 137 antiferromagnets in our tests, so it is as sure as the calculated order and structure."}, "notes": ["In the calculated order, spins are parallel out to 4.62 Å, and opposed in all of the Co–Co pairs at 6.53 Å and in 2/3 at 8.00 Å. The real crystal's pattern can be another.", "The values leave out spin–orbit coupling.", "The remaining notes are on the crystal's structure and ground state.", "r²SCAN puts the magnetic metals Cr, Fe and Co too low in energy beside many of their compounds, so one that has been made can seem unstable, most of all where that element is among its competing phases.", "r²SCAN can give a metal moments that are too large, or that the real one lacks, and can choose the wrong order."], "values": {"is_altermagnet": false, "largest_spin_moment_within_a_sphere_μB": 1.73}, "structure": {"cell": {"a": 4.623, "b": 6.529, "c": 13.841}, "sites": [["Hf", "4g", 0, 0.2436, 0], ["Hf", "8l", 0, 0.2536, 0.336], ["Co", "2b", 0, 0.5, 0.5], ["Zn", "2c", 0.5, 0.5, 0], ["Zn", "4i", 0, 0, 0.1687], ["Zn", "4j", 0.5, 0, 0.3334]], "relaxed_in": "r²SCAN", "starting_structure": "a calculated one from the Alexandria database"}, "ground_state": {"method": "r²SCAN", "program": "dft", "energy_above_hull_meV_per_atom": 23, "magnetic_order": "antiferromagnetic"}, "notes_on_the_results": {"notes": ["It isn't an altermagnet, since a translation takes one spin's atoms to the other's, which makes the two spins' bands the same at every k-point. None of the orders that were searched is one."]}}